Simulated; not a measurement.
{"formula": "ZrTa3Ni2", "space_group": "Fmm2", "property": "plasma frequency and Fermi velocity", "method": {"name": "r²SCAN", "program": "The DFT code and BoltzTraP2 26.3.1", "known_error": "In our tests on 28 metals, its plasma frequencies missed the measured ones by 13% in the median and were mostly too high, most of all in the magnets Fe and FeSn, at 1.7 and 2.6 times the measured."}, "notes": ["BoltzTraP2 interpolated the bands from 832 irreducible k-points. The sums over the Fermi surface are at 300 K, without spin–orbit coupling. The plasma frequency is Drude's, unscreened. All electrons are taken to have one mean free path λ, which isn't calculated. Correlations that make electrons heavier are left out."], "structure": {"cell": {"a": 4.913, "b": 8.898, "c": 8.802}, "sites": [["Zr", "4a", 0, 0, 0], ["Ta", "4a", 0, 0, 0.3185], ["Ta", "8c", 0, 0.1599, 0.6588], ["Ni", "8b", 0.25, 0.25, 0.4069]], "relaxed_in": "r²SCAN", "starting_structure": "a calculated one from the Open Quantum Materials Database"}, "values": {"plasma_frequency_eV": 3.45, "rms_fermi_velocity_1e5_m_per_s": 2.67, "resistivity_times_mean_free_path_1e-16_ohm_m2": 11.8, "lowest_plasma_frequency_eV": 3.09, "highest_plasma_frequency_eV": 3.7, "resistivity_times_mean_free_path_along_best_axis_1e-16_ohm_m2": 10.5, "resistivity_times_mean_free_path_along_worst_axis_1e-16_ohm_m2": 14.1}, "ground_state": {"method": "r²SCAN", "program": "dft", "energy_above_hull_meV_per_atom": 56, "magnetic_order": "none"}, "notes_on_the_results": {"notes": ["The plasma frequency is 3.70 eV along b, 3.53 along a and 3.09 along c, with a root mean square of 3.45. On their own k-mesh, these sums have 1.02 states per eV and atom at the Fermi level.", "The resistivity times λ is 10.5 × 10⁻¹⁶ Ω m² along b, 11.4 along a and 14.1 along c, with a harmonic mean of 11.8."]}, "run_times": {"this_property": ["r²SCAN single point with band energies (6 atoms, 8×8×8 k-mesh, bands at 136 k-points): 20 s on 4 vCPUs (AMD EPYC).", "r²SCAN single point with band energies, 4 runs (6 atoms, 8×8×8 k-mesh): from 11 s (bands at 320 k-points) to 18 s (bands at 832 k-points) on 16 vCPUs (AMD EPYC), summing to 57 s.", "BoltzTraP2, band interpolation and Boltzmann transport, 3 runs (6 atoms, 6 bands): from 4 s (428 irreducible k-points) to 9 s (832 irreducible k-points) on 4 vCPUs (AMD EPYC), summing to 18 s.", "Together these used 18 vCPU-minutes."]}}